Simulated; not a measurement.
{"material": "amorphous SiO₂/largely crystalline HfO₂ with an oxide layer of 50% Ta and 50% Zr, at 10.9×10¹⁴ cations/cm²", "family": "thinner and thicker dipole layers between amorphous silica and largely crystalline hafnia", "design": {"dopant": "Ta", "codopant": "Zr", "share": 50, "cations": 12}, "added_cations_1e14_per_cm2": {"Ta": 5.44, "Zr": 5.44}, "method": "Learned potentials made this structure. NEP89 quenched the two films, and PET-MAD relaxed them, and then, with every mass set to 25 u, melted the middle of the stack at 5000 K, held it at 3200 K for 4.5 ps, cooled it to 1400 K in 9 ps and then to 100 K, and relaxed it. r²SCAN at 500 eV (PAW, Γ point, dipole correction) then relaxed it for up to 12 steps, towards 0.12 eV/Å. Atoms tagged 0 stayed where the potentials put them, and those tagged 2 moved as one body. The undoped stacks' and crystalline oxides' values were calculated beforehand in the DFT code, with the same PAW files. A threshold shift is the vacuum step of a blank, which is the same stack with a layer of HfO₂, less this stack's. The blank's layer has as many cations as this one. What HSE06 adds to the blank is taken from a blank with eight. No cell was tested for whether bonds still join the silica to the hafnia.", "check_against_measurements": "At this dose the method failed its check. With La, Al and Y, mean shifts from the blank were 0.37 V off, where predicting no shift gives 0.29, though the three came out in the measured order. From the stack with no layer, which wasn't the check's zero, they were 0.20 V off. The measured values were interpolated or scaled from other doses, and the other elements and quantities are unchecked at this one. Measured with Ta alone, in other stacks: about +0.1 V from a cap of unknown dose (Sato et al., VLSI Symposium 2008). No measured shift was compared for Zr.", "limits": "There is no silicon channel, gate metal or fixed charge, and the layer was put at the interface by hand. The potentials have no explicit long-range electrostatics. PET-MAD's energies favour large dipoles more than r²SCAN's do, so it probably exaggerates differences between layers. The slab's free faces can set its gap. The melt's height is fixed by an assumed volume for each oxide, which the added thickness mostly repeats.", "note": "This is one small glass. Its step scatters from glass to glass by 0.6 to 1.2 V, depending on the layer, so only the mean of many is a prediction. A state's shares are as the DFT code divides it among the atoms, and another division would give other shares.", "zero_of_the_shifts": "The blank only adds HfO₂ to HfO₂, which should shift nothing, yet its vacuum step lies 0.41 ± 0.05 V from that of the stack with no layer, for an unknown cause. So the zero of these shifts is unsure by about that much, and those from the blank were mostly more negative than the measured ones. This layer's mean shift is negative from the blank and positive from the stack with no layer, so the calculation doesn't show which way it moves a threshold.", "threshold_shift_of_all_cells_V": {"mean": -0.177, "standard_error": 0.065, "cells": 128, "mean_from_the_stack_with_no_layer": 0.232}, "r2SCAN": {"vacuum_step_hafnia_less_silica_eV": -0.704, "slab_gap_eV": 3.363, "highest_filled_state_shares": {"O": 0.95, "Si": 0.0, "Hf": 0.04, "Ta": 0.01, "Zr": 0.0}, "lowest_empty_state_shares": {"O": 0.34, "Si": 0.03, "Hf": 0.0, "Ta": 0.61, "Zr": 0.02}, "threshold_shift_V": -0.581, "largest_force_left_eV_per_angstrom": 0.099, "dopants": {"Ta": {"effective_coordination_number": 4.61, "oxygen_bond_angstrom": 1.921, "share_of_its_oxygens_on_Si": 0.32, "share_of_its_oxygens_on_Hf": 0.43}, "Zr": {"effective_coordination_number": 5.15, "oxygen_bond_angstrom": 2.075, "share_of_its_oxygens_on_Si": 0.2, "share_of_its_oxygens_on_Hf": 0.57}}, "Si_O_Si_bridges": 41, "oxygens_on_one_Si": 14, "O_O_bonds": 0}, "structure_from_the_learned_potentials": {"cell_angstrom": [10.5, 10.5, 31.0], "elements": "O O Si Si Si Si O Si O O O Si O O O O O O O O Si Si Si Si O O O O O O O Si O O O O O O Si O Si O O O Si Si Si Si O O Si Si Si O O O Si O O O O O O Si Si Si O O O O O O Hf O O O Hf O Hf O O Hf Hf O Hf O O O O Hf O Hf Hf O O O O O O O O O O O O O O O O Hf O O Hf Hf O Hf O O O O Hf Hf Hf O Hf Hf Hf Hf O O O O O O Hf O O O O Hf Hf O O Hf O Ta O O O O O Ta Ta O O O O Zr O O O O O Ta O Zr Ta O O Zr Zr O O O Zr O Ta O O Zr O O O", "tags": "010000111110011101010010010000100010011011011011111011111011000100110000112111222221222122211122112221212111111212222112121212211211222112112121111111111111111111111111111111111111111", "positions_angstrom": [[1.488, 1.186, 7.016], [3.38, 1.13, 10.262], [5.208, 3.607, 6.36], [2.001, 6.512, 8.581], [0.108, 1.765, 7.71], [2.524, 10.424, 6.79], [9.063, 2.84, 11.075], [8.71, 0.021, 12.298], [3.864, 3.266, 11.452], [2.792, 1.599, 13.111], [9.087, 8.966, 12.801], [10.142, 4.735, 8.01], [2.964, 9.984, 8.309], [10.241, 8.871, 9.868], [4.89, 9.579, 10.229], [10.142, 0.756, 11.989], [0.076, 7.246, 5.216], [0.858, 5.176, 16.51], [6.92, 10.474, 6.228], [4.53, 9.893, 15.62], [5.449, 0.636, 6.562], [6.545, 5.991, 6.502], [4.355, 4.753, 11.621], [3.738, 6.014, 6.225], [5.057, 3.62, 7.976], [6.766, 3.806, 9.898], [7.717, 6.801, 5.746], [5.443, 2.107, 5.883], [2.614, 6.814, 5.392], [1.752, 9.341, 5.858], [1.856, 7.203, 10.048], [5.653, 4.68, 9.04], [9.348, 0.839, 7.201], [1.266, 7.563, 7.585], [8.064, 7.595, 10.246], [9.539, 5.99, 7.19], [3.376, 6.123, 7.81], [3.879, 8.237, 12.251], [7.159, 4.828, 13.091], [9.103, 8.836, 6.331], [5.148, 9.164, 11.794], [0.066, 1.583, 9.316], [10.342, 3.314, 7.23], [7.838, 0.653, 13.436], [6.848, 3.401, 15.43], [9.23, 7.217, 6.146], [2.851, 2.039, 11.516], [3.386, 7.004, 13.114], [4.696, 5.338, 10.142], [9.141, 4.629, 9.252], [10.408, 1.933, 10.895], [4.172, 0.146, 9.187], [0.649, 7.945, 10.896], [5.655, 4.684, 12.575], [8.061, 5.144, 11.708], [1.234, 8.867, 12.075], [8.258, 4.074, 10.435], [7.96, 9.428, 8.426], [1.334, 2.584, 11.26], [8.093, 10.247, 10.814], [6.523, 4.466, 5.934], [3.907, 4.44, 5.797], [3.986, 0.092, 6.043], [8.621, 9.067, 9.809], [1.427, 7.761, 5.968], [8.323, 10.082, 6.999], [5.818, 2.211, 14.996], [3.187, 5.686, 12.209], [5.176, 6.732, 6.035], [1.083, 5.178, 8.621], [6.45, 5.825, 8.152], [5.37, 0.556, 8.182], [9.281, 4.523, 20.317], [2.368, 8.129, 21.772], [7.592, 4.196, 23.961], [4.047, 5.535, 20.297], [7.837, 1.236, 17.856], [0.784, 2.546, 15.619], [7.593, 7.976, 25.34], [0.597, 6.73, 23.759], [4.092, 4.201, 23.971], [5.843, 5.312, 24.245], [4.09, 7.979, 25.346], [5.899, 7.995, 21.884], [5.843, 0.068, 24.253], [0.592, 4.2, 23.971], [9.342, 1.43, 25.733], [5.756, 5.511, 22.148], [2.341, 1.435, 25.74], [4.092, 2.731, 25.364], [5.842, 1.432, 25.731], [0.651, 6.99, 21.631], [7.385, 1.496, 21.644], [6.824, 8.469, 14.915], [2.342, 9.128, 25.777], [2.342, 3.88, 25.784], [9.808, 4.652, 18.353], [2.433, 2.764, 21.815], [9.339, 3.876, 25.782], [0.595, 9.454, 23.961], [4.085, 1.482, 23.778], [7.709, 8.412, 20.105], [2.341, 6.685, 25.724], [3.823, 0.448, 20.034], [7.591, 1.478, 23.775], [7.779, 3.223, 20.473], [4.119, 3.023, 19.922], [9.037, 9.887, 18.09], [1.687, 7.706, 16.761], [5.929, 4.348, 20.475], [0.176, 3.186, 20.821], [4.08, 6.73, 23.76], [9.321, 9.638, 20.084], [0.594, 7.978, 25.345], [5.844, 9.124, 25.772], [2.342, 0.074, 24.258], [7.592, 9.45, 23.954], [0.704, 0.195, 20.149], [7.57, 5.806, 20.351], [4.09, 9.455, 23.961], [2.409, 9.446, 20.188], [0.592, 2.731, 25.365], [4.144, 1.586, 21.671], [9.343, 6.68, 25.712], [0.723, 1.479, 21.687], [9.342, 5.311, 24.244], [2.342, 5.318, 24.249], [4.158, 7.017, 21.681], [5.823, 0.32, 22.13], [5.845, 3.877, 25.783], [5.795, 4.948, 18.583], [2.39, 0.23, 22.108], [5.84, 6.683, 25.711], [0.594, 1.482, 23.778], [7.592, 2.729, 25.361], [3.955, 8.009, 19.721], [9.327, 0.554, 22.046], [9.341, 9.121, 25.77], [9.476, 5.602, 22.065], [0.483, 6.6, 18.113], [9.344, 0.068, 24.254], [9.449, 8.183, 21.79], [7.59, 6.724, 23.757], [4.701, 6.535, 18.433], [9.767, 1.985, 18.018], [7.608, 7.271, 21.573], [4.46, 6.581, 14.249], [7.729, 3.68, 14.023], [4.197, 7.417, 16.497], [5.821, 1.528, 18.202], [2.942, 4.139, 14.833], [8.204, 7.368, 12.122], [0.353, 3.311, 17.415], [5.272, 10.384, 12.814], [6.466, 8.195, 12.049], [3.377, 1.795, 16.353], [7.437, 6.321, 13.713], [8.297, 8.631, 16.67], [7.773, 2.916, 16.633], [2.809, 10.114, 17.977], [1.853, 3.088, 18.505], [3.04, 5.589, 17.853], [2.263, 5.538, 22.113], [2.489, 2.37, 14.879], [2.064, 7.191, 14.095], [2.636, 5.904, 15.919], [3.0, 9.21, 16.38], [0.705, 8.18, 19.681], [0.776, 5.675, 20.021], [3.948, 1.634, 18.364], [6.176, 0.268, 14.6], [5.77, 2.789, 21.835], [9.698, 8.448, 15.266], [1.811, 9.97, 15.084], [0.655, 8.738, 14.01], [6.188, 4.928, 15.613], [5.991, 6.889, 15.427], [10.118, 6.925, 11.716], [7.383, 0.041, 16.318], [2.357, 4.213, 20.433], [6.557, 7.28, 17.192], [7.89, 0.644, 19.905], [9.268, 7.24, 17.758]]}, "structure_after_r2SCAN": {"cell_angstrom": [10.5, 10.5, 31.0], "elements": "O O Si Si Si Si O Si O O O Si O O O O O O O O Si Si Si Si O O O O O O O Si O O O O O O Si O Si O O O Si Si Si Si O O Si Si Si O O O Si O O O O O O Si Si Si O O O O O O Hf O O O Hf O Hf O O Hf Hf O Hf O O O O Hf O Hf Hf O O O O O O O O O O O O O O O O Hf O O Hf Hf O Hf O O O O Hf Hf Hf O Hf Hf Hf Hf O O O O O O Hf O O O O Hf Hf O O Hf O Ta O O O O O Ta Ta O O O O Zr O O O O O Ta O Zr Ta O O Zr Zr O O O Zr O Ta O O Zr O O O", "tags": "010000111110011101010010010000100010011011011011111011111011000100110000112111222221222122211122112221212111111212222112121212211211222112112121111111111111111111111111111111111111111", "positions_angstrom": [[1.488, 1.186, 7.016], [3.393, 1.159, 10.227], [5.208, 3.607, 6.36], [2.001, 6.512, 8.581], [0.108, 1.765, 7.71], [2.524, 10.424, 6.79], [9.082, 2.828, 11.053], [8.795, 0.04, 12.269], [3.874, 3.307, 11.414], [2.869, 1.569, 13.046], [9.151, 8.986, 12.771], [10.142, 4.735, 8.01], [2.964, 9.984, 8.309], [10.284, 8.886, 9.828], [4.917, 9.602, 10.221], [10.23, 0.754, 11.948], [0.076, 7.246, 5.216], [1.167, 5.197, 16.482], [6.92, 10.474, 6.228], [4.716, 9.872, 15.525], [5.449, 0.636, 6.562], [6.545, 5.991, 6.502], [4.394, 4.778, 11.614], [3.738, 6.014, 6.225], [5.057, 3.62, 7.976], [6.766, 3.788, 9.884], [7.717, 6.801, 5.746], [5.443, 2.107, 5.883], [2.614, 6.814, 5.392], [1.752, 9.341, 5.858], [1.892, 7.205, 10.039], [5.653, 4.68, 9.04], [9.348, 0.839, 7.201], [1.266, 7.563, 7.585], [8.121, 7.606, 10.238], [9.539, 5.99, 7.19], [3.376, 6.123, 7.81], [3.95, 8.314, 12.254], [7.215, 4.823, 13.042], [9.103, 8.836, 6.331], [5.233, 9.206, 11.777], [0.095, 1.584, 9.309], [10.342, 3.314, 7.23], [7.982, 0.717, 13.422], [6.997, 3.414, 15.381], [9.23, 7.217, 6.146], [2.88, 2.064, 11.483], [3.502, 7.058, 13.102], [4.721, 5.371, 10.135], [9.134, 4.622, 9.235], [10.451, 1.955, 10.88], [4.172, 0.146, 9.187], [0.69, 7.967, 10.865], [5.704, 4.68, 12.55], [8.093, 5.147, 11.656], [1.313, 8.889, 12.019], [8.262, 4.053, 10.414], [7.96, 9.428, 8.426], [1.366, 2.631, 11.237], [8.155, 10.267, 10.795], [6.523, 4.466, 5.934], [3.907, 4.44, 5.797], [3.986, 0.092, 6.043], [8.661, 9.075, 9.792], [1.427, 7.761, 5.968], [8.323, 10.082, 6.999], [5.949, 2.226, 14.977], [3.257, 5.745, 12.204], [5.176, 6.732, 6.035], [1.083, 5.178, 8.621], [6.45, 5.825, 8.152], [5.37, 0.556, 8.182], [9.669, 4.543, 20.286], [2.749, 8.159, 21.692], [8.001, 4.237, 23.878], [4.439, 5.558, 20.209], [8.124, 1.25, 17.763], [1.029, 2.595, 15.557], [8.002, 8.018, 25.257], [1.006, 6.772, 23.676], [4.501, 4.243, 23.888], [6.252, 5.354, 24.161], [4.499, 8.021, 25.263], [6.277, 8.04, 21.804], [6.252, 0.11, 24.17], [1.001, 4.242, 23.887], [9.751, 1.472, 25.65], [6.145, 5.557, 22.062], [2.75, 1.477, 25.657], [4.501, 2.773, 25.281], [6.251, 1.474, 25.647], [1.035, 7.025, 21.562], [7.78, 1.524, 21.567], [7.046, 8.476, 14.831], [2.751, 9.169, 25.694], [2.751, 3.922, 25.7], [10.131, 4.687, 18.312], [2.822, 2.782, 21.746], [9.748, 3.918, 25.699], [1.004, 9.496, 23.877], [4.494, 1.524, 23.694], [8.082, 8.452, 20.019], [2.75, 6.727, 25.641], [4.195, 0.457, 19.946], [8.0, 1.52, 23.692], [8.177, 3.254, 20.435], [4.479, 3.051, 19.839], [9.355, 9.923, 17.971], [2.006, 7.672, 16.798], [6.324, 4.374, 20.413], [0.56, 3.211, 20.777], [4.489, 6.772, 23.677], [9.692, 9.673, 19.981], [1.003, 8.019, 25.262], [6.253, 9.165, 25.689], [2.751, 0.115, 24.175], [8.001, 9.492, 23.871], [1.081, 0.224, 20.059], [7.98, 5.837, 20.309], [4.5, 9.496, 23.878], [2.777, 9.469, 20.113], [1.001, 2.772, 25.282], [4.537, 1.6, 21.586], [9.752, 6.722, 25.629], [1.112, 1.497, 21.609], [9.751, 5.353, 24.161], [2.751, 5.359, 24.166], [4.537, 7.045, 21.596], [6.222, 0.353, 22.041], [6.254, 3.919, 25.7], [6.229, 4.978, 18.532], [2.784, 0.254, 22.022], [6.249, 6.725, 25.628], [1.003, 1.524, 23.695], [8.001, 2.77, 25.278], [4.313, 8.013, 19.624], [9.719, 0.58, 21.957], [9.75, 9.163, 25.687], [9.903, 5.63, 22.004], [0.734, 6.631, 18.078], [9.753, 0.109, 24.17], [9.829, 8.224, 21.708], [8.0, 6.766, 23.674], [5.064, 6.512, 18.353], [10.042, 2.031, 17.925], [7.988, 7.317, 21.498], [4.622, 6.622, 14.184], [7.824, 3.675, 13.94], [4.469, 7.45, 16.442], [6.119, 1.546, 18.119], [3.196, 4.131, 14.744], [8.272, 7.39, 12.115], [0.669, 3.341, 17.377], [5.431, 10.43, 12.777], [6.525, 8.198, 12.014], [3.588, 1.779, 16.311], [7.523, 6.307, 13.669], [8.525, 8.623, 16.641], [7.98, 2.922, 16.531], [3.082, 10.126, 17.93], [2.158, 3.096, 18.473], [3.524, 5.429, 17.696], [2.67, 5.576, 22.026], [2.722, 2.37, 14.828], [2.207, 7.252, 14.096], [2.944, 5.877, 15.877], [3.201, 9.212, 16.345], [1.041, 8.203, 19.608], [1.164, 5.703, 19.943], [4.251, 1.666, 18.297], [6.341, 0.281, 14.585], [6.147, 2.81, 21.742], [9.894, 8.33, 15.212], [1.952, 9.97, 15.102], [0.806, 8.783, 13.973], [6.323, 4.937, 15.559], [6.186, 6.923, 15.347], [10.169, 6.946, 11.683], [7.601, 0.022, 16.263], [2.734, 4.231, 20.377], [6.828, 7.27, 17.107], [8.258, 0.682, 19.812], [9.521, 7.28, 17.763]]}, "run_times": ["melt and quench of 2 cells with the learned potential PET-MAD, 64 runs (183 atoms): 2,191 to 5,471 s each on 4 vCPUs (AMD EPYC, Intel Xeon).", "r²SCAN relaxation, 128 runs (183 atoms): 156 to 1,100 s each on 16 vCPUs (AMD EPYC, Intel Xeon).", "HSE06 single point, 4 runs (183 atoms): 549 to 808 s each on 16 vCPUs (AMD EPYC)."]}